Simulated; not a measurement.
{"molecule": "WF2Cl", "what": "The cross section and rate for the ionisation of chlorodifluorotungsten by electrons, with its polarisability, in the gas", "formula": "ClF2W", "about": "Each species is calculated as one molecule in vacuum, in its lowest form found. Molecules are chosen to fill series, and some have never been made.", "series": ["The ions of MF2Cl, in the gas", "The ions of WClX2, in the gas", "The ions of WF2X, in the gas", "The ions of WFₙCl, in the gas", "The ions of WF₃₋ₙClₙ, in the gas", "The ions of WF2Clₙ, in the gas"], "method": {"structure": "The lowest form found of the neutral, a quartet, from starts that the learned potential OrbMol-v2 proposed. It was relaxed in ωB97X-D3(BJ), in PySCF.", "cross_section": "The binary-encounter-Bethe (BEB) model of Kim and Rudd (Phys. Rev. A 50, 3954), a formula with no fitted constant, on the binding and kinetic energies of Hartree–Fock orbitals from PySCF 2.15.1. Those are in def2-TZVP. The level with the largest share (100%) of the orbital that ωB97X-D3(BJ)'s ion lacks is moved to ωB97M-V's vertical ionisation energy, as is any that lies above that, and the others keep Hartree–Fock's energies, which are often too deep. The rates depend strongly on those levels, so they're rougher than the peak. It's the total over all the ions that a collision gives, but leaves out excitation followed by autoionisation. Orbitals of like energies are listed together. Atoms beyond Ne have that basis uncontracted, and SBKJC core potentials, after Huo and Kim (Chem. Phys. Lett. 319, 576). Ionisation from those cores is left out.", "on_G₀W₀'s_levels": "The same sum, on ωB97X-D3(BJ)'s orbitals in that basis, with their binding energies from PySCF's G₀W₀ (density-fitted, by analytic continuation), and with no level moved. Each estimates a band of the photoelectron spectrum, without spin–orbit coupling, though beyond about 20 eV a real band often breaks up into satellites. Levels that DFT puts deeper than 40 eV only keep DFT's energies, and are marked so. A level's make-up is Löwdin's, in the free atoms' orbitals. Each spin has levels of its own, which only roughly stand for the ion's multiplets.", "dipole_and_polarisability": "ωB97M-V without its VV10 term, in PySCF, with all electrons in x2c-TZVPPall and diffuse functions. The polarisability is the electronic part alone, from the dipole in small static fields."}, "checks_against_measurements": ["On 1 measured peak cross section of a transition metal's compound, BEB on Hartree–Fock's levels is off by 0.30 Å² (2.0%), but that is too few to judge. BEB on G₀W₀'s levels is off by 9.7%.", "The rates, and the cross sections away from the peak, aren't checked.", "On 23 measured first photoelectron bands of transition metals' compounds (mostly closed shells), G₀W₀ is off by a mean of 0.25 eV (2.6%) and at most 0.7 eV, which passes the limit of 5% that was set beforehand. Their deeper levels aren't checked.", "On 16 measured polarisabilities (of hydrides, halides, three metallocenes and OsO4), ωB97M-V is off by a mean of 0.31 Å³ (3.6%), which passes the limit of 6% that was set beforehand, as do its trends. It had no case like this one, so this counts as unchecked."], "vertical_ionisation_energy_eV": {"ωB97M-V": 8.82, "PBE0-D3(BJ)": 8.84, "r²SCAN-D4": 8.65, "B2GP-PLYP-D3(BJ)": 8.73, "CCSD(T)": 8.78}, "Hartree–Fock_orbitals_[binding_eV,kinetic_eV,electrons]": [[10.7, 46.9, 1], [11.1, 61.5, 1, "moved to the ionisation energy"], [11.3, 36.4, 1], [13.3, 23.4, 3], [14.6, 29.2, 2], [14.8, 31.0, 1], [17.4, 82.1, 3], [17.8, 77.3, 3], [18.6, 79.7, 3], [18.9, 77.8, 3], [29.8, 15.8, 2], [42.2, 106.2, 4], [51.7, 51.5, 1], [54.3, 50.4, 2], [58.0, 49.4, 3], [94.2, 37.0, 1], [97.4, 36.2, 1], [715.3, 1013.4, 4]], "BEB_cross_section_Å²": {"10 eV": 0.0671, "12 eV": 0.275, "15 eV": 0.921, "20 eV": 2.62, "30 eV": 5.48, "50 eV": 8.04, "70 eV": 8.86, "100 eV": 8.99, "200 eV": 7.63, "500 eV": 4.76, "1000 eV": 2.96}, "its_peak": {"eV": 88, "Å²": 9.03}, "BEB_rate_coefficient_for_Maxwellian_electrons_m³_per_s": {"kT = 2 eV": {"value": 1.7e-16, "with_the_methods'_highest_and_lowest_ionisation_energies": [1.7e-16, 1.8e-16]}, "kT = 3 eV": {"value": 1.4e-15, "with_the_methods'_highest_and_lowest_ionisation_energies": [1.4e-15, 1.4e-15]}, "kT = 5 eV": {"value": 9.7e-15, "with_the_methods'_highest_and_lowest_ionisation_energies": [9.6e-15, 9.8e-15]}, "kT = 10 eV": {"value": 5.4e-14, "with_the_methods'_highest_and_lowest_ionisation_energies": [5.4e-14, 5.5e-14]}}, "on_G₀W₀'s_levels": {"G₀W₀_levels_[binding_eV,kinetic_eV,electrons,make-up]": [[8.9, 50.4, 1, "70% W 5d, 21% Cl 3p"], [8.9, 61.0, 1, "79% W 5d"], [9.9, 35.3, 1, "69% W 5d, 28% W 6s"], [12.5, 23.1, 1, "91% Cl 3p"], [12.7, 26.1, 2, "90% Cl 3p"], [13.2, 27.1, 1, "76% Cl 3p"], [13.9, 35.5, 2, "74% Cl 3p"], [15.3, 82.0, 4, "95% F 2p"], [15.9, 74.1, 3, "82% F 2p"], [16.3, 77.7, 2, "82% F 2p"], [16.7, 79.1, 3, "82% F 2p"], [25.1, 15.9, 2, "91% Cl 3s"], [36.4, 107.7, 4, "90% F 2s"], [48.1, 51.0, 1, "100% W 5p", "DFT's"], [49.9, 49.9, 2, "96% W 5p", "DFT's"], [51.3, 49.7, 3, "98% W 5p", "DFT's"], [85.9, 37.2, 2, "99% W 5s", "DFT's"], [674.0, 1012.9, 4, "100% F 1s", "DFT's"]], "BEB_cross_section_Å²": {"10 eV": 0.146, "12 eV": 0.528, "15 eV": 1.47, "20 eV": 3.73, "30 eV": 6.97, "50 eV": 9.74, "70 eV": 10.6, "100 eV": 10.6, "200 eV": 8.84, "500 eV": 5.44, "1000 eV": 3.37}, "its_peak": {"eV": 84, "Å²": 10.7}, "BEB_rate_coefficient_for_Maxwellian_electrons_m³_per_s": {"kT = 2 eV": 2.9e-16, "kT = 3 eV": 2.2e-15, "kT = 5 eV": 1.4e-14, "kT = 10 eV": 7.1e-14}, "agreement": "Its first level, at 8.86 eV, is 2% below ωB97M-V's vertical ionisation energy without its spin–orbit shift. Its peak is 18% above that on Hartree–Fock's levels, and its rate at kT = 3 eV is 57% above theirs."}, "in_ωB97M-V": {"dipole_moment_D": 0.08, "mean_polarisability_Å³": 7.91}, "atoms_in_ωB97X-D3(BJ)_Å": "W 0.000 0.000 0.000; F 0.407 -1.822 0.094; F -1.692 0.522 -0.598; Cl 1.529 1.551 0.599", "run_times": ["ωB97X-D3(BJ) relaxations of a neutral species, with its vibrations, and its single points in four functionals and with spin–orbit coupling, and its ions at that structure, its Hartree–Fock orbitals and its dipole in small fields, in PySCF (4 atoms): 899 s on 4 vCPUs (AMD EPYC).", "ωB97X-D3(BJ) single points of a neutral and its cation, with the neutral's Hartree–Fock orbitals and G0W0 levels, in PySCF (4 atoms): 35 s on 4 vCPUs (AMD EPYC)."]}